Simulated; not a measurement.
{"formula": "In2CrNpO8", "space_group": "Cmmm", "property": "magnetic ground state among collinear orders", "method": {"name": "r²SCAN", "program": "dft", "known_error": "On compounds of Ce, Yb and the actinides in our tests, it told rightly whether a magnet has a net moment or is an antiferromagnet in 29 of 41, and gave moments to 30 of 43 that have no magnetic order."}, "notes": ["The moments are spins alone, and a site's is that within a sphere whose radius is about 0.4 of its atom's shortest bond.", "A label such as O1 counts that element's sites, in the structure's order.", "The values with spin–orbit coupling rest on a further run, with no atom moved and the spins started along c. All the others leave it out. A small change in an actinide's spin doesn't show that the coupling matters little.", "A partly filled 5f shell has several states in r²SCAN, and a calculation can end in one that is up to 0.1 eV per atom above the lowest, with another gap and another ranking of the magnetic orders.", "The moments on neptunium are the spins alone, without the orbital moment, which opposes the spin and is usually as large or larger. The real moments on neptunium, and their order, may be quite different, or they may vanish.", "r²SCAN puts the filled 5f levels of neptunium too high and the empty ones too low, so the real gap may be much wider than r²SCAN's, as it was by 1.5 to 2 eV in our tests of three dioxides."], "caution": "Some of these results are doubtful; see the notes after them.", "structure": {"cell": {"a": 6.696, "b": 6.902, "c": 6.403}, "sites": [["In", "4k", 0, 0, 0.2372], ["Cr", "2b", 0.5, 0, 0], ["Np", "2c", 0.5, 0, 0.5], ["O", "4g", 0.2235, 0, 0], ["O", "4h", 0.198, 0, 0.5], ["O", "8n", 0, 0.3167, 0.2393]], "relaxed_in": "r²SCAN", "starting_structure": "a calculated one from the Alexandria database"}, "values": {"magnetic_order": "antiferromagnetic", "kind_of_order_is_decided_in_this_method": false, "net_moment_μB_per_formula_unit": 0.0, "site_moments_μB": {"Cr": [1.68, -1.68], "Np": [1.07, -1.07], "O1": [0.08, -0.08], "O3": [0.04, -0.04]}, "with_spin_orbit": {"sizes_of_spin_moments_μB": {"Cr": 1.68, "Np": 0.99}}, "without_it_on_the_same_k_points": {"sizes_of_spin_moments_μB": {"Cr": 1.68, "Np": 1.07}}, "list_of_orders": [{"order": "the ground state's order (spins opposed in none of the Cr–Np pairs at 3.20 Å, half of the Cr–Cr pairs at 4.81 Å, all at 6.70 Å and all at 6.90 Å)", "energy_meV_per_magnetic_atom": -0.4}, {"order": "spins opposed in none of the Cr–Np pairs at 3.20 Å, half of the Cr–Cr pairs at 4.81 Å, all at 6.70 Å and none at 6.90 Å", "energy_meV_per_magnetic_atom": -0.3}, {"order": "parallel spins", "energy_meV_per_magnetic_atom": 0}, {"order": "spins opposed in all of the Cr–Np pairs at 3.20 Å, half of the Cr–Cr pairs at 4.81 Å, all at 6.70 Å and all at 6.90 Å", "energy_meV_per_magnetic_atom": 31}, {"order": "Cr opposed to Np (spins opposed in all of the Cr–Np pairs at 3.20 Å, none of the Cr–Cr pairs at 4.81 Å, none at 6.70 Å and none at 6.90 Å)", "energy_meV_per_magnetic_atom": 32}]}, "ground_state": {"method": "r²SCAN", "program": "dft", "energy_above_hull_meV_per_atom": 50}, "notes_on_the_results": {"notes": ["By their coarse meshes of k-points, the list's energies can be several meV off.", "The magnetic order is undecided, since the lowest states are too close to rank with confidence. One of them has a net moment of 3.0 μB per formula unit, and the values are for another. Spins are parallel out to 3.20 Å, and opposed in half of the Cr–Cr pairs at 4.81 Å and in half of the Np–Np pairs at 4.81 Å. The spins form alternating (110) layers, 4.8 Å apart.", "This is the lowest state found from 17 collinear starts. The list's distances and energies, per Cr or Np atom, are from rougher runs with fewer k-points, on the structure relaxed from parallel spins. With the full k-points, and relaxed only where that promised a gain, this state lies 0.4 meV per Cr or Np atom below parallel spins. Relaxing this order promised next to no gain, so its structure is the one to which the parallel start relaxed. The gap depends on the order: in r²SCAN and on the same k-points, another state, with a net moment of 3.0 μB per formula unit, has a gap that is 0.23 eV narrower. The list leaves out further states, from +0.8 up."]}}